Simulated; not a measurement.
{"formula": "CdSiP2", "space_group": "I-42d", "property": "point defect", "of": {"defect": "Al on Si's site"}, "method": {"name": "HSE06 supercell at one k-point, with the atoms relaxed from where r²SCAN left them after a search in PBEsol, and corrected for its size, with r²SCAN's changes of energy in a larger supercell of 96 atoms", "program": "VASP 6.6.1, with our DFT code for the band gap and the permittivities, and pydefect 0.10.1 for the correction", "known_error": "Only two deep acceptors' levels were checked, which were 0.06 and 0.13 eV deeper than measured; those tests had no larger supercell and no relaxation in the hybrid."}, "notes": ["Charges from +1 to −1 were calculated, in a supercell of 48 atoms whose images lie 10.4 Å apart. There, at one mean-value k-point, away from Γ, VASP relaxed nine defect structures with PBEsol, and then, with r²SCAN, the best at each charge that the defect held. A relaxation stops, often at its first step in the second functional, once it is predicted to gain under 4 meV more in the first or 8 meV in the second, and that gain is counted. One that runs out of steps may have up to 50 meV left. The size correction (after Kumagai and Oba) uses a static permittivity of 11.8 to 12.3 by axis.", "This Al has no valence electron left to give once the defect's charge is −1, so at +1 the further holes are on the host's atoms, some of which may have formed a new bond. Only the nearest neighbours are listed, so longer bonds may be left out.", "The remaining notes are on the crystal's structure and ground state.", "The gap in r²SCAN is typically 20 to 30% too narrow, by our tests."], "values": {"host_band_gap_eV": 2.01, "stable_charges": [1, -1], "further_charges_may_be_stable": true, "transition_levels": [{"charges": "+1/-1", "above_valence_band_eV": 0.16, "below_conduction_band_eV": 1.85}]}, "structure": {"cell": {"a": 5.694, "c": 10.482}, "sites": [["Cd", "4a", 0, 0, 0], ["Si", "4b", 0, 0, 0.5], ["P", "8d", 0.2962, 0.25, 0.125]], "relaxed_in": "r²SCAN", "starting_structure": "a calculated one from the Open Quantum Materials Database"}, "ground_state": {"method": "r²SCAN", "program": "our DFT code", "energy_above_hull_meV_per_atom": 0, "magnetic_order": "none"}, "notes_on_the_results": {"notes": ["VASP then relaxed the perfect cell and three of the defect's structures in HSE06, on the same lattice. The perfect cell's atoms moved by up to 0.01 Å, which gained 0.00 eV, and the defect's structures were given the same moves beforehand. The valence-band top is the perfect cell's highest level, moved by r²SCAN's step from its k-point to the true top, and the gap of 2.0 eV is HSE06's by our DFT code.", "With r²SCAN, VASP also relaxed the states that are stable or nearly so in a larger supercell, of 96 atoms whose images lie 13.2 Å apart, and corrected them likewise. That changed their energies by −0.09 eV at +1, +0.01 eV at 0 and 0.00 eV at −1. HSE06 wasn't run in that cell, and its energies at those charges are given the same changes.", "As the Fermi level rises through the gap, the defect's charge goes from +1 to −1. (+1/−1) lies 0.16 eV above the valence-band top and 1.85 eV below the conduction-band bottom. It takes more than one electron at once, but there the charge 0 lies 0.02 eV higher, so near that a negative U isn't shown.", "Counting from the valence-band top, the study from r²SCAN's energies, in the same gap, has (+1/−1) at 0.09 eV.", "At a charge of −1, it has 4 P at 2.33 Å, where Si had 4 P at 2.25 Å. At a charge of +1, it has 4 P at 2.26 to 2.35 Å, where Si had 4 P at 2.25 Å, and lies 0.4 Å off the site, and 2 P atoms have moved 0.8 Å off their sites.", "The defect's own relaxation in HSE06 gained 0.02 eV at +1, 0.01 eV at 0 and 0.00 eV at −1."]}, "run_times": {"this_property": ["Our DFT code, r²SCAN single point (8 atoms, 75 k-points): 7 s on 4 vCPUs (AMD EPYC).", "Our DFT code, HSE06 single point with band energies (8 atoms, 75 k-points, bands at 3 k-points): 36 s on 16 vCPUs (AMD EPYC).", "Our DFT code, r²SCAN single point with band energies (8 atoms, 5×5×5 k-mesh, bands at 4 k-points): 8 s on 4 vCPUs (AMD EPYC).", "Our DFT code, r²SCAN DFPT Γ-point phonons, permittivity and Born charges with their ground state (8 atoms, 5×5×5 k-mesh, further k-points of its own for the field's response): 20 s on 16 vCPUs (AMD EPYC).", "pydefect, finite-size charge corrections, 11 runs: 2 s each on 4 vCPUs, summing to 22 s.", "Its runs, timed or not, include those on the perfect crystal, and the semilocal search for the defect's structures."]}}